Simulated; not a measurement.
{"material": "amorphous B₅₃C₃₀Si₁₇ at 1.852 g/cm³", "family": "covalent amorphous films", "design": {"base": "B", "second": "Si", "second_percent": 17, "third": "C", "third_percent": 30, "fourth": null, "fourth_percent": 0, "packing": 71}, "nominal_atomic_percent": {"B": 53.0, "C": 30.0, "Si": 17.0}, "method": "One cell of this glass, which learned potentials quenched from the melt and DFT then relaxed. One cell's values scatter about the glass's. Springs hindered gas molecules from forming while it was hot, and where there is Si they also hinder any O from bonding to C or H. The density is an input. So fast a quench leaves far more dangling bonds than a real film has, and the composition may really crystallise or unmix. VASP then calculated the cells in r²SCAN+rVV10 at one k-point, without spin. A cell counts as relaxed if no force is over 0.15 eV/Å. A learned potential proposes how the ions follow a strain or a field, and directions in which it slides are pinned. That can leave one cell's modulus a fifth too high. The moduli are Voigt's averages, an upper bound. Neighbours are counted within 0.4 Å of the sum of their covalent radii but not across four-membered rings, and their means are over the atoms other than hydrogen. The mean bond length averages each kind of bond's median, and leaves out bonds to hydrogen. The formation energy is from the elements' crystals and molecules, whose runs had their own cutoff and k-meshes, with no correction. The electrons' responses are plain r²SCAN's. The spectrum is of independent electrons on a finer mesh, with the empty bands raised by HSE06's shift. The index is at 633 nm, from ε∞ in a finite field, with that spectrum's dispersion. A defect's absorption can pull a cell's index below √ε∞.", "check_against_measurements": {"summary": "Against measurements on deposited films, at their measured densities, this method's mean error, and its root-mean-square error in a change, were: Young's modulus 15% high and 31% (9 cases, and 4 with no value); index 31% high and 76% (10 cases, and 7 with no value); dielectric constant κ 4% low and 23% (13 cases, and 1 with no value). Over amorphous materials of all sorts, they were 1% high and 2% for 50 bond lengths, and 1% high and 13% for 53 coordination numbers. The index did no better than predicting no change. No formation energy or thermal conductivity was compared.", "properties": {"Young's modulus": {"bar": "missed, with an error in a change of 31%, against a bar of 22% and 143% for predicting no change", "least_change_taken_as_resolved": "37%"}, "dielectric constant κ": {"bar": "missed, with an error in a change of 23%, against a bar of 15% and 40% for predicting no change", "least_change_taken_as_resolved": "27%"}, "mean bond length": {"bar": "missed, with an error in a change of 2.7% among films, against a bar of 2% and 22% for predicting no change", "least_change_taken_as_resolved": "4%"}, "mean coordination number": {"bar": "missed, with an error in a change of 13% (15% among films), against a bar of 10% and 69% for predicting no change", "least_change_taken_as_resolved": "17%"}}, "failed": {"refractive index": "an error in a change of 76%, against a bar of 3.5% and 18% for predicting no change"}}, "atoms_in_the_cell": {"B": 52, "C": 30, "Si": 17}, "density_g_per_cm3": 1.852, "mean_coordination": 3.939, "mean_bond_length_angstrom": 1.777, "formation_energy_ev_per_atom": 0.413, "pressure_gpa": -6.265, "failures": ["It gave no elastic constants. The learned potential, which proposes the ions' moves, kept sliding into other minima."], "structure_from_the_learned_potential": {"cubic_cell_side_angstrom": 10.787, "positions_angstrom": {"B": [[4.975, 5.123, 0.366], [6.997, 10.747, 3.989], [6.153, 2.329, 0.677], [3.29, 5.932, 2.767], [5.432, 3.585, 10.699], [10.6, 0.976, 3.376], [2.059, 5.357, 1.622], [4.798, 1.243, 6.755], [3.886, 7.323, 9.418], [2.933, 9.309, 2.712], [0.193, 9.352, 4.551], [10.457, 2.366, 8.197], [7.127, 7.156, 6.795], [9.319, 10.669, 2.592], [8.165, 2.084, 10.727], [8.706, 6.399, 4.569], [9.473, 2.807, 1.825], [5.592, 7.715, 2.746], [6.504, 5.147, 10.618], [8.083, 5.005, 10.58], [9.849, 0.433, 0.709], [7.103, 6.707, 5.156], [6.574, 10.578, 6.666], [5.26, 4.729, 9.408], [4.959, 3.124, 9.065], [4.533, 5.935, 7.768], [7.274, 3.436, 0.152], [0.651, 9.579, 1.93], [0.696, 3.598, 7.576], [0.231, 9.118, 9.961], [1.46, 7.365, 3.176], [1.716, 2.964, 0.141], [9.662, 4.991, 10.137], [5.785, 6.528, 4.209], [4.561, 1.563, 8.656], [9.821, 8.018, 7.814], [9.875, 5.345, 4.408], [4.29, 8.104, 3.787], [1.259, 0.525, 0.318], [5.617, 7.365, 7.744], [4.846, 4.283, 7.825], [4.824, 2.652, 7.42], [2.258, 8.743, 5.394], [0.831, 4.954, 4.229], [2.157, 4.631, 0.159], [0.457, 9.623, 7.235], [7.184, 8.65, 7.721], [8.989, 3.573, 0.383], [4.561, 10.277, 4.801], [2.146, 7.885, 0.496], [4.996, 0.208, 2.335], [3.564, 5.866, 0.885]], "C": [[3.844, 10.108, 1.71], [8.396, 7.924, 7.274], [0.279, 10.199, 0.441], [1.745, 5.739, 3.086], [4.902, 10.591, 6.356], [4.248, 0.201, 9.251], [4.496, 6.562, 3.547], [2.26, 1.563, 0.296], [9.88, 1.341, 2.026], [9.519, 1.371, 7.688], [7.09, 10.139, 8.15], [7.822, 10.212, 2.533], [7.677, 10.681, 5.48], [1.049, 7.967, 4.609], [0.089, 6.855, 7.397], [10.734, 10.168, 3.236], [10.467, 1.973, 4.677], [4.827, 8.351, 8.651], [3.386, 9.255, 4.357], [5.567, 1.032, 1.082], [8.29, 7.844, 4.433], [2.071, 9.1, 7.048], [5.512, 0.07, 3.75], [3.603, 7.395, 0.186], [1.125, 7.814, 10.055], [3.125, 6.32, 8.378], [10.427, 9.896, 5.904], [10.287, 9.408, 8.58], [1.712, 8.406, 2.003], [8.557, 0.6, 10.572]], "Si": [[3.835, 0.571, 0.29], [9.85, 3.54, 3.704], [3.786, 9.78, 7.753], [1.711, 7.521, 8.164], [10.611, 2.998, 10.132], [7.04, 10.624, 0.786], [7.294, 8.523, 3.12], [10.471, 5.195, 8.241], [4.676, 8.486, 1.223], [0.801, 3.344, 5.536], [0.576, 5.994, 10.477], [8.839, 0.003, 8.736], [8.716, 9.084, 5.717], [0.296, 6.54, 5.532], [2.153, 4.752, 8.882], [5.766, 9.818, 9.453], [9.5, 0.821, 5.936]]}}, "structure_relaxed_by_dft": {"cubic_cell_side_angstrom": 10.787, "positions_angstrom": {"B": [[4.996, 5.215, 0.263], [7.109, 0.073, 4.135], [6.416, 2.267, 0.717], [3.238, 5.917, 2.712], [5.697, 3.625, 10.757], [10.777, 1.018, 3.376], [2.011, 5.335, 1.574], [4.959, 1.174, 6.807], [3.802, 7.251, 9.316], [3.004, 9.279, 2.665], [0.239, 9.342, 4.545], [10.37, 2.322, 8.232], [7.052, 7.167, 6.75], [9.499, 10.751, 2.678], [8.179, 2.132, 0.454], [8.867, 6.717, 4.301], [9.37, 2.708, 1.825], [5.546, 7.765, 2.573], [6.612, 5.177, 0.176], [8.212, 5.086, 0.093], [10.015, 0.462, 0.699], [6.926, 7.001, 5.09], [6.538, 10.551, 6.769], [4.722, 4.458, 9.639], [5.102, 2.95, 9.117], [4.494, 5.787, 7.777], [7.348, 3.544, 0.075], [0.738, 9.597, 1.907], [0.697, 3.568, 7.61], [0.261, 9.099, 9.936], [1.477, 7.359, 3.148], [1.721, 3.012, 0.086], [9.629, 4.998, 10.035], [5.766, 6.69, 3.971], [4.575, 1.453, 8.631], [9.792, 8.006, 7.809], [9.691, 5.386, 4.318], [4.32, 8.029, 3.757], [1.307, 0.561, 0.315], [5.566, 7.28, 7.684], [4.79, 4.137, 7.951], [5.098, 2.57, 7.456], [2.241, 8.684, 5.355], [0.685, 4.978, 4.14], [2.135, 4.688, 0.087], [0.435, 9.574, 7.211], [7.203, 8.604, 7.826], [9.059, 3.675, 0.424], [4.617, 10.164, 4.82], [2.174, 7.882, 0.449], [5.096, 0.089, 2.304], [3.543, 5.857, 0.873]], "C": [[3.906, 10.081, 1.676], [8.361, 7.918, 7.234], [0.391, 10.165, 0.401], [1.678, 5.701, 3.032], [4.855, 10.513, 6.374], [4.14, 0.107, 9.225], [4.393, 6.517, 3.454], [2.3, 1.618, 0.303], [10.132, 1.364, 2.019], [9.445, 1.338, 7.701], [7.019, 10.049, 8.305], [7.992, 10.48, 2.746], [7.658, 10.736, 5.634], [1.057, 7.932, 4.566], [0.034, 6.857, 7.366], [0.079, 10.168, 3.252], [10.431, 1.95, 4.696], [4.697, 8.257, 8.499], [3.421, 9.18, 4.351], [5.574, 1.017, 1.047], [8.1, 7.993, 4.423], [2.013, 9.056, 7.005], [5.659, 10.643, 3.749], [3.597, 7.367, 0.084], [1.121, 7.783, 10.036], [3.059, 6.22, 8.264], [10.42, 9.871, 5.881], [10.256, 9.377, 8.589], [1.784, 8.391, 1.971], [8.678, 0.622, 10.668]], "Si": [[3.844, 0.58, 0.27], [9.688, 3.539, 3.694], [3.699, 9.719, 7.71], [1.667, 7.474, 8.097], [10.64, 2.975, 10.092], [7.317, 0.326, 1.134], [7.012, 8.879, 3.216], [10.38, 5.191, 8.163], [4.82, 8.548, 0.9], [0.648, 3.378, 5.54], [0.555, 5.982, 10.413], [8.813, 10.783, 8.82], [8.686, 9.119, 5.762], [0.069, 6.581, 5.465], [2.023, 4.725, 8.834], [5.562, 9.634, 9.482], [9.482, 0.793, 5.968]]}}, "run_times": ["melt and quenches on learned NEPs in LAMMPS, and an anneal on PET-MAD-S 1.6, 6 runs (99 to 101 atoms): 3,631 to 4,874 s each on 4 vCPUs (AMD EPYC).", "r²SCAN+rVV10 relaxation in VASP, 3 runs (99 to 101 atoms): 902 to 1,583 s each on 16 vCPUs (AMD EPYC, Intel Xeon).", "a step, with no result: 66 s on 16 vCPUs (AMD EPYC).", "r²SCAN+rVV10 elastic constants in VASP, 2 runs (101 atoms): 968 to 1,016 s each on 16 vCPUs (AMD EPYC, Intel Xeon).", "HSE06 levels in VASP (101 atoms): 67 s on 16 vCPUs (Intel Xeon).", "r²SCAN optical spectrum in VASP (101 atoms): 373 s on 16 vCPUs (AMD EPYC).", "r²SCAN+rVV10 elastic constants in VASP, with no result: 361 s on 16 vCPUs (AMD EPYC)."]}